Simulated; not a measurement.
{"formula": "Li2ThTe3", "space_group": "C2/m", "property": "refractive index and optical absorption", "method": {"name": "r²SCAN+rVV10 by independent particles, moved to HSE06's gap, without excitons, local fields, phonons or spin–orbit coupling", "program": "dft", "known_error": "In our tests on 54 crystals with direct gaps over 1.2 eV, it missed the refractive index measured below the gap by 3% on average, while Abbe numbers were about a quarter too high, and absorption near the edge was often only half the measured."}, "notes": ["If p, d or f levels of Te form a band edge, spin–orbit coupling mixes them, which can brighten a weak or forbidden transition, though not one that parity forbids, and can shrink the spread between polarisations.", "The onsets share the error of HSE06's gap. In our tests on 150 semiconductors to which it gave 1 to 4 eV, HSE06 missed the measured gap by 0.3 eV on average, and was up to about 1 eV too narrow in ionic ones.", "Coordinates of k are in the reciprocal axes of the conventional cell.", "The remaining notes are on the crystal's structure and ground state.", "The gap in r²SCAN+rVV10 is typically 20 to 30% too narrow, by our tests.", "With spin–orbit coupling a gap in r²SCAN+rVV10 is usually too narrow, so it needn't be nearer the real one than the gap without."], "caution": "Some of these results are doubtful; see the notes after them.", "structure": {"cell": {"a": 7.617, "b": 13.203, "c": 7.439, "beta": 109.97}, "sites": [["Li", "2a", 0, 0, 0], ["Li", "2d", 0, 0.5, 0.5], ["Li", "4g", 0, 0.3274, 0], ["Th", "4h", 0, 0.1661, 0.5], ["Te", "4i", 0.2534, 0, 0.7603], ["Te", "8j", 0.2507, 0.3341, 0.7562]], "relaxed_in": "r²SCAN+rVV10", "starting_structure": "a calculated one, made by putting other elements into a structure from the Materials Project or the Crystallography Open Database and relaxing it with the learned potential PET-OMat"}, "values": {"refractive_index_at_long_wavelengths": 2.79, "electronic_permittivity": 7.81, "refractive_index_at_589_nm": 3.25, "refractive_index_at_589_nm_by_polarisation": {"nearly perpendicular to the ab plane": 3.18, "at 5° from a": 3.29, "along b": 3.29}, "birefringence_at_long_wavelengths": 0.077, "birefringence_at_589_nm": 0.108, "abbe_number": null, "onset_of_direct_absorption_at_1_per_μm_eV": 2.36, "onset_above_band_gap_eV": 0.51, "onset_of_direct_absorption_at_10_per_μm_eV": 2.67, "direct_absorption_at_589_nm_per_μm": 0.032, "efficiency_of_an_ideal_solar_cell_0.5_μm_thick_by_direct_absorption_percent": 12.1}, "ground_state": {"method": "r²SCAN+rVV10", "program": "dft", "energy_above_hull_meV_per_atom": 12, "magnetic_order": "none"}, "notes_on_the_results": {"notes": ["Every transition is moved up by 0.21 eV, which makes the least direct gap 1.85 eV, as in HSE06. That is also its band gap.", "The transition across r²SCAN+rVV10's least direct gap, at the zone-boundary point k = (0, 1, 0), is forbidden or nearly so: its Kane energy 2|p|²/m is under 0.01 eV. The first transition at that point whose mean Kane energy is 1 eV or more lies 0.95 eV higher.", "Direct absorption that is under 1 per μm, but can still matter in a thick piece, begins at the least direct gap of 1.85 eV.", "Some polarisation reaches 1 per μm at 2.30 eV, and at 2.43 eV all of them do, a spread of 0.12 eV. The first polarisation lies at 36° from c and the last at 3° from a, 77° apart.", "Up to 9 eV, the mean ε₂, smoothed by 0.1 eV, has peaks of 11 at 3.7 eV and 12 at 6.2 eV.", "Light of 589 nm lies above the direct gap, so the index there is the real part of a complex one, which we haven't tested and which can change fast with the wavelength. The mean index rises by 0.6991 from 656 to 486 nm, for an Abbe number of 3.2, which doesn't count, since the crystal absorbs at or near those wavelengths.", "Sunlight (AM1.5G) offers 18.3 mA/cm² above the band gap of 1.85 eV, of which a film 500 nm thick on a mirror, with no reflection at its front, absorbs 8.6. With only the radiative loss of a perfect absorber with that gap, a film's efficiency would be 12.1%.", "Spin–orbit coupling, which is left out, narrows the least direct gap by 0.06 eV, and may move the onsets by as much."]}, "run_times": {"this_property": ["HSE06 single point with band energies (12 atoms, 3×3×3 k-mesh, bands at 7 k-points): 13 s on 16 vCPUs (AMD EPYC).", "r²SCAN+rVV10 single point with independent-particle optics (12 atoms, 60 k-points, 153 bands, k·p interpolation between the k-points): 90 s on 4 vCPUs (AMD EPYC).", "r²SCAN+rVV10 single point with independent-particle optics (12 atoms, 60 k-points, 1 k-point for the optics, 47 empty bands): 47 s on 4 vCPUs (Intel Xeon).", "Together these used 13 vCPU-minutes."]}}